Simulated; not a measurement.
{"formula": "SrCoRuSi2", "space_group": "I-4m2", "property": "plasma frequency and Fermi velocity", "method": {"name": "r²SCAN", "program": "The DFT code and BoltzTraP2 26.3.1", "known_error": "In our tests on 28 metals, its plasma frequencies missed the measured ones by 13% in the median and were mostly too high, most of all in the magnets Fe and FeSn, at 1.7 and 2.6 times the measured."}, "notes": ["BoltzTraP2 interpolated the bands from 210 irreducible k-points. The sums over the Fermi surface are at 300 K, without spin–orbit coupling. The plasma frequency is Drude's, unscreened. All electrons are taken to have one mean free path λ, which isn't calculated. Correlations that make electrons heavier are left out.", "The remaining notes are on the crystal's structure and ground state.", "r²SCAN puts the magnetic metals Cr, Fe and Co too low in energy beside many of their compounds, so one that has been made can seem unstable, most of all where that element is among its competing phases."], "values": {"plasma_frequency_eV": 3.61, "rms_fermi_velocity_1e5_m_per_s": 4.44, "resistivity_times_mean_free_path_1e-16_ohm_m2": 17.7, "lowest_plasma_frequency_eV": 3.06, "highest_plasma_frequency_eV": 4.51, "resistivity_times_mean_free_path_along_best_axis_1e-16_ohm_m2": 12.5, "resistivity_times_mean_free_path_along_worst_axis_1e-16_ohm_m2": 22.4}, "structure": {"cell": {"a": 4.078, "c": 10.5}, "sites": [["Sr", "2a", 0, 0, 0], ["Co", "2c", 0, 0.5, 0.25], ["Ru", "2d", 0, 0.5, 0.75], ["Si", "4e", 0, 0, 0.3536]], "relaxed_in": "r²SCAN", "starting_structure": "a calculated one from the Alexandria database"}, "ground_state": {"method": "r²SCAN", "program": "dft", "energy_above_hull_meV_per_atom": 19, "magnetic_order": "none"}, "notes_on_the_results": {"notes": ["The plasma frequency is 3.06 eV in the ab plane and 4.51 along c, with a root mean square of 3.61. On their own k-mesh, these sums have 0.44 states per eV and atom at the Fermi level.", "The resistivity times λ is 22.4 × 10⁻¹⁶ Ω m² in the ab plane and 12.5 along c, with a harmonic mean of 17.7."]}, "run_times": {"this_property": ["r²SCAN single point with band energies, 3 runs (5 atoms, 512 k-points): from 14 s (bands at 89 k-points) to 23 s (bands at 320 k-points) on 4 vCPUs (AMD EPYC), summing to 58 s.", "BoltzTraP2, band interpolation and Boltzmann transport, 2 runs (5 atoms, 4 bands): 4 s (89 irreducible k-points) and 4 s (210 irreducible k-points) on 4 vCPUs (AMD EPYC).", "Together these used 4.4 vCPU-minutes."]}}